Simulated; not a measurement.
{"formula": "FeRhIr4", "space_group": "Pmmm", "property": "electric field gradients and quadrupole couplings", "method": {"name": "r²SCAN", "program": "dft", "known_error": "These runs use the DFT code's usual PAW data, as the ground state did."}, "notes": ["The gradients are for atoms at rest. Vzz is the tensor's principal value of largest size. A coupling is the size of eQVzz/h, for the isotope's tabulated quadrupole moment Q (Stone, IAEA, INDC(NDS)-0833, 2021). A site's number counts its element's sites in the structure's order.", "Spin–orbit coupling is left out, which can move the gradients at and beside Ir. In our tests it moved some heavy elements' by next to nothing, and Bi's in Bi₂Se₃ by over half.", "The gradients are those of the magnetic state, whose order, uneven filling of the orbitals or slight distortion can give a site a gradient or an asymmetry that the structure's symmetry forbids. Where it makes a site's atoms differ, the largest is given. An NQR line leaves out the hyperfine field of that order, which would split it.", "The remaining notes are on the crystal's structure and ground state.", "r²SCAN puts the magnetic metals Cr, Fe and Co too low in energy beside many of their compounds, so one that has been made can seem unstable, most of all where that element is among its competing phases.", "r²SCAN can give a metal moments that are too large, or that the real one lacks, and can choose the wrong order."], "caution": "Some of these results are doubtful; see the notes after them.", "structure": {"cell": {"a": 2.707, "b": 3.791, "c": 8.069}, "sites": [["Fe", "1a", 0, 0, 0], ["Rh", "1h", 0.5, 0.5, 0.5], ["Ir", "2q", 0, 0, 0.3287], ["Ir", "2t", 0.5, 0.5, 0.1628]], "relaxed_in": "r²SCAN", "starting_structure": "a calculated one from the Alexandria database"}, "values": {"sites": {"Fe": {"Vzz_1e21_V_per_m2": -1.19, "asymmetry": 0.36}, "Rh": {"Vzz_1e21_V_per_m2": 1.34, "asymmetry": 0.76}, "Ir1": {"Vzz_1e21_V_per_m2": 1.18, "asymmetry": 0.65, "Vzz_axis": "along b", "isotope": "191Ir", "quadrupole_coupling_size_MHz": 23.2, "highest_NQR_line_MHz": 12.4}, "Ir2": {"Vzz_1e21_V_per_m2": -4.31, "asymmetry": 0.72, "Vzz_axis": "along a (towards a neighbouring Ir)", "isotope": "191Ir", "quadrupole_coupling_size_MHz": 85.0, "highest_NQR_line_MHz": 46.0}}}, "ground_state": {"method": "r²SCAN", "program": "dft", "energy_above_hull_meV_per_atom": 47, "magnetic_order": "ferromagnetic"}, "notes_on_the_results": {"notes": ["By Löwdin's projections in the DFT code, Ir1's d orbitals hold 7.86 electrons, and dxy + dx²−y² − (dxz + dyz)/2 − dz² is +0.02, with z along the axis of Vzz; Ir2's d orbitals hold 7.92 electrons, and dxy + dx²−y² − (dxz + dyz)/2 − dz² is −0.01, with z along the axis of Vzz. These counts move charge from anions to cations, so they compare only between sites with like neighbours, and to about 0.03 electron. A positive imbalance makes Vzz more positive, but uneven p orbitals, which aren't counted, often outweigh it.", "The gradient at Ir1 and Ir2 is less sure than the known error says.", "At Fe and Rh, a coarser mesh of k-points may change the gradient by up to a quarter, or by 0.04 × 10²¹ V/m² where it is small."]}, "run_times": {"this_property": ["r²SCAN single point with electric field gradients (6 atoms, 4,410 k-points, spin-polarised): 56 s on 16 vCPUs (Intel Xeon).", "r²SCAN single point with electric field gradients on a coarser k-mesh as a check (6 atoms, 2,244 k-points, spin-polarised): 71 s on 4 vCPUs (Intel Xeon).", "r²SCAN single point (6 atoms, 1,120 k-points, spin-polarised): 95 s on 4 vCPUs (AMD EPYC).", "Together these used 26 vCPU-minutes."]}}